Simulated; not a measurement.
{"formula": "RhPSe", "space_group": "P2_13", "property": "orbital make-up of the electronic states", "method": {"name": "r²SCAN, with Löwdin's projections of the states", "program": "our DFT code", "known_error": "In our tests on 61 crystals, our DFT code and VASP agreed within 0.05 eV on a centre and 1 point on a share nine times in ten, but another choice of orbitals often changes a share by 10 to 60% of itself, and typically moves a centre by 0.1 eV, or by 0.3 for an early metal's d and 0.7 for a metal's p."}, "notes": ["Our DFT code projects the states on free atoms' orbitals, made orthogonal by Löwdin's method, and our own script averages over energy, so counts and shares are approximate.", "A shell's centre is the mean energy of the middle 80% of its filled states, over all its element's atoms, and its marks are the means around their 10% and 90% points. Its count includes its share of the bonds, so a formally empty shell has one too.", "Energies are from the valence-band top, and states are counted down to −12 eV, or −17 for P 3p and Se 4p. A shell may have gaps between its marks, so its centre is a mean and needn't be a level. Weight in a distant band can pull a mark far out, and the centre too.", "The shares of the highest filled and the lowest empty state are means over any states that are degenerate with them. Those within 0.3 eV can differ, since a flatter band nearby can outweigh that state.", "The rest of the states lies in shells that aren't named, such as most elements' outer s, or in no orbital, as between the atoms. Most metals' empty p shells aren't projected on, so their neighbours' counts and shares take in part of that weight.", "These states are calculated without spin–orbit coupling, which would split Se 4p.", "The remaining notes are on the crystal's structure and ground state.", "A real form can lie above another if it is made at high pressure or temperature. DFT can also misrank two forms, as r²SCAN puts rutile above anatase, and hcp Co above bcc.", "The gap in r²SCAN is typically 20 to 30% too narrow, by our tests."], "values": {"filled_shells": {"Rh 4d": {"electrons_per_atom": 8.1, "centre_eV": -2.7, "lower_mark_eV": -5.4, "upper_mark_eV": -1.2}, "P 3p": {"electrons_per_atom": 3.3, "centre_eV": -3.58, "lower_mark_eV": -7.3, "upper_mark_eV": -0.8}, "Se 4p": {"electrons_per_atom": 4.2, "centre_eV": -3.88, "lower_mark_eV": -7.2, "upper_mark_eV": -0.8}}, "shares_within_0.3_eV_of_the_valence_band_top_percent": {"Se 4p": 41, "P 3p": 33, "Rh 4d": 20, "the rest": 6}, "shares_within_0.3_eV_of_the_conduction_band_bottom_percent": {"Rh 4d": 48, "Se 4p": 17, "P 3p": 16, "the rest": 19}, "shares_of_the_highest_filled_state_percent": {"Se 4p": 45, "P 3p": 35, "Rh 4d": 14, "the rest": 5}, "shares_of_the_lowest_empty_state_percent": {"Rh 4d": 57, "P 3p": 11, "Se 4p": 8, "the rest": 24}}, "structure": {"cell": {"a": 5.827}, "sites": [["Rh", "4a", 0.0138, 0.0138, 0.0138], ["P", "4a", 0.6136, 0.6136, 0.6136], ["Se", "4a", 0.3849, 0.3849, 0.3849]], "relaxed_in": "r²SCAN", "starting_structure": "a calculated one from the Materials Project"}, "ground_state": {"method": "r²SCAN", "program": "our DFT code", "energy_above_hull_meV_per_atom": 20, "magnetic_order": "none"}, "notes_on_the_results": {"notes": ["The remaining notes are on the crystal's structure and ground state.", "The crystal lies 20 meV per atom above another structure of this formula, one from Alexandria in space group Pca2_1."]}, "run_times": {"this_property": ["Our DFT code, r²SCAN single point with density of states (12 atoms, 5×5×5 k-mesh, 10×10×10 k-mesh for the density of states): 11 s on 16 vCPUs (AMD EPYC)."]}}